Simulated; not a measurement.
{"material": "monolayer ZrNCl on IrO₂(110)", "family": "contacts to monolayer semiconductors", "design": {"channel": "ZrNCl", "contact": "IrO2", "face": null}, "system": "monolayer ZrNCl on IrO₂(110)", "channel": "ZrNCl", "contact": "IrO₂", "contact_structure": "rutile", "contact_face": "(110)", "method": "One unstrained sheet on a slab of the contact, relaxed in r²SCAN+rVV10 by our DFT code, with 0.1 eV of Gaussian smearing, from a structure that the learned potential PET-MAD had chosen and relaxed. The free sheet's HSE06 band edges, with spin–orbit shifts from r²SCAN in VASP, are placed by the electrostatic potential at the sheet's innermost atoms. The values are the cells' weighted mean.", "check_against_measurements": {"summary": "Against published spectra of 18 monolayers on clean conductors (such as those of Bruix et al.), hole barriers were 0.20 eV off (root mean square, and 0.64 at worst), and the change from one channel to another 0.13 eV off, while three monolayer transistors' electron barriers (Xing et al. and Liu et al.) were 0.16 to 0.63 eV under the calculated ones. The change from one contact to another is much less sure: in those spectra it was 0.23 eV off, no better than predicting no change (0.20), and in devices, mostly of thicker flakes that were calculated as one sheet, it was 0.34 eV off against 0.42, a gain that rests on one laboratory's series, with only 5 of 14 large calculated changes measured at half their size or more. One more measured contact gave no result, as its relaxation didn't settle. A later comparison, with one spectrum each of MoSSe, WSSe, PtTe₂, phosphorene, arsenene and PbI₂ (such as that of Sakano et al.), was worse: their hole barriers were 0.38 eV off (0.73 for phosphorene), and a change of channel 0.41 eV, against 0.73 for predicting none. Beyond those, only the dichalcogenides of Mo and W, PtSe₂, InSe and GaSe were compared. The other properties, the metallic compounds and most of the other contacts weren't.", "properties": {"electron barrier": {"bar": "missed, with an error of 0.23 eV in a change of contact in spectra, against 0.20 for predicting no change, though it met the bar in devices and, over all the spectra, for a change of channel", "least_change_taken_as_resolved": "0.45 eV"}, "hole barrier": {"bar": "missed, with an error of 0.23 eV in a change of contact in spectra, against 0.20 for predicting no change, though it met the bar in devices and, over all the spectra, for a change of channel", "least_change_taken_as_resolved": "0.45 eV"}}, "failed": {"a barrier's change between two contacts, against spectra": "an error in a change of 0.23 eV, against a bar of 0.40 and 0.20 for predicting no change, though it beat that against devices"}}, "limits": "This is an ideal, clean and static contact to an undoped sheet, unlike a metal that is evaporated straight onto one. The free sheet's edges are moved rigidly, which leaves out the contact's screening of the gap and the mixing of their states. Barriers read from transistors can be far lower. Only pure Fe, Co and Ni have spin, and no charge density wave is looked for, though a contact's free top layer can relax into one. The sheet can shift one thin slab's work function by up to about 0.3 eV.", "definitions": "The electron barrier is the sheet's conduction edge less the Fermi level, and the hole barrier the Fermi level less its valence edge. The spacing is between the two facing planes of atoms. The work of separation parts the two without letting either relax.", "free_sheet": {"structure": "β", "lattice_A": [3.604, 3.604], "ionisation_energy_eV": 7.379, "electron_affinity_eV": 4.498}, "values": {"electron_barrier_eV": 1.25, "hole_barrier_eV": 1.631, "work_function_of_slab_underside_eV": 5.99, "vacuum_level_change_on_adding_sheet_eV": -0.225, "rigid_work_of_separation_J_per_m2": 0.348, "spacing_between_outer_planes_A": 2.313}, "cells": [{"contact_thickness": "9 planes", "contact_strains": [-0.0028, -0.0123], "area_A2": 78.73, "weight": 0.5, "values": {"electron_barrier_eV": 1.255, "hole_barrier_eV": 1.626, "work_function_of_slab_underside_eV": 5.993, "vacuum_level_change_on_adding_sheet_eV": -0.222, "rigid_work_of_separation_J_per_m2": 0.345, "spacing_between_outer_planes_A": 2.319}, "largest_force_eV_per_A": 0.015, "structure_from_learned_potential": {"cell_A": [[0.0, 6.242, 0.0], [-12.613, -3.121, 0.0], [0.0, 0.0, 31.422]], "symbols": ["Zr", "Zr", "N", "N", "Cl", "Cl", "Zr", "Zr", "N", "N", "Cl", "Cl", "Zr", "Zr", "N", "N", "Cl", "Cl", "Zr", "Zr", "N", "N", "Cl", "Cl", "Zr", "Zr", "N", "N", "Cl", "Cl", "Zr", "Zr", "N", "N", "Cl", "Cl", "Zr", "Zr", "N", "N", "Cl", "Cl", "O", "O", "O", "O", "O", "O", "O", "O", "O", "O", "O", "O", "Ir", "Ir", "Ir", "Ir", "Ir", "Ir", "Ir", "Ir", "O", "O", "O", "O", "O", "O", "O", "O", "O", "O", "O", "O", "O", "O", "O", "O", "Ir", "Ir", "Ir", "Ir", "Ir", "Ir", "Ir", "Ir", "O", "O", "O", "O", "O", "O", "O", "O", "O", "O", "O", "O", "O", "O", "O", "O", "Ir", "Ir", "Ir", "Ir", "Ir", "Ir", "Ir", "Ir", "O", "O", "O", "O"], "positions_A": [[-11.231, 5.69, 22.614], [-9.433, 6.742, 19.991], [-11.224, 5.688, 20.44], [-9.432, 6.737, 22.161], [-11.236, 7.771, 24.419], [-11.213, 7.777, 18.186], [-7.633, 5.69, 22.615], [-5.834, 6.722, 19.994], [-7.64, 5.687, 20.441], [-5.832, 6.723, 22.161], [-7.633, 7.771, 24.419], [-7.653, 7.776, 18.19], [-9.432, 8.815, 22.614], [-7.625, 9.847, 19.992], [-9.432, 8.821, 20.442], [-7.626, 9.849, 22.16], [-9.434, 10.891, 24.416], [-9.433, 10.891, 18.146], [-4.026, 5.694, 22.619], [-2.222, 6.737, 20.001], [-4.02, 5.699, 20.448], [-2.219, 6.735, 22.166], [-4.031, 7.771, 24.42], [-4.018, 7.773, 18.168], [-5.829, 8.809, 22.617], [-4.032, 9.859, 20.001], [-5.825, 8.8, 20.444], [-4.032, 9.856, 22.166], [-5.834, 10.892, 24.422], [-5.815, 10.896, 18.247], [-0.421, 5.688, 22.617], [1.371, 6.728, 19.992], [-0.426, 5.68, 20.443], [1.375, 6.729, 22.16], [-0.422, 7.771, 24.422], [-0.436, 7.775, 18.248], [-2.224, 8.815, 22.619], [-0.421, 9.843, 19.994], [-2.232, 8.819, 20.448], [-0.419, 9.844, 22.161], [-2.225, 10.892, 24.42], [-2.235, 10.895, 18.171], [-0.012, -0.005, 15.724], [-6.311, 0.004, 15.724], [-0.017, 3.126, 15.724], [-6.317, 3.116, 15.724], [-1.953, 4.681, 14.6], [-8.259, -1.56, 14.607], [-1.955, 1.56, 14.612], [-8.26, 1.56, 14.618], [-10.668, 1.56, 14.626], [-4.36, 4.68, 14.62], [-10.669, -1.561, 14.616], [-4.362, 1.56, 14.608], [-3.158, 0.0, 14.5], [-9.464, 0.002, 14.504], [-3.157, 3.121, 14.499], [-9.464, 3.122, 14.507], [-0.003, 4.681, 14.565], [-6.308, -1.561, 14.568], [-0.005, 1.56, 14.568], [-6.31, 1.56, 14.565], [0.0, 0.0, 13.298], [-6.306, 0.0, 13.298], [0.0, 3.121, 13.298], [-6.306, 3.121, 13.298], [-9.46, 3.121, 12.58], [-3.153, 0.0, 12.58], [-9.46, 0.0, 12.58], [-3.153, 3.121, 12.58], [-11.407, 1.56, 11.346], [-5.1, 4.681, 11.346], [-11.407, -1.56, 11.346], [-5.1, 1.56, 11.346], [-7.512, 1.56, 11.346], [-1.206, 4.681, 11.346], [-7.512, -1.56, 11.346], [-1.206, 1.56, 11.346], [0.0, 0.0, 11.348], [-6.306, 0.0, 11.348], [0.0, 3.121, 11.348], [-6.306, 3.121, 11.348], [-9.46, 1.56, 11.348], [-3.153, 4.681, 11.348], [-9.46, -1.56, 11.348], [-3.153, 1.56, 11.348], [-9.46, 3.121, 10.103], [-3.153, 0.0, 10.103], [-9.46, 0.0, 10.103], [-3.153, 3.121, 10.103], [-6.306, 3.121, 9.414], [-12.613, 3.121, 9.414], [-6.306, 0.0, 9.414], [-12.613, 0.0, 9.414], [-8.254, 1.56, 8.069], [-1.947, 4.681, 8.069], [-8.254, -1.56, 8.069], [-1.947, 1.56, 8.069], [-4.359, 1.56, 8.069], [-10.666, 1.56, 8.069], [-4.359, 4.681, 8.069], [-10.666, -1.56, 8.069], [-9.46, 3.121, 8.162], [-3.153, 0.0, 8.162], [-9.46, 0.0, 8.162], [-3.153, 3.121, 8.162], [-6.306, 1.56, 8.162], [-12.613, 1.56, 8.162], [-6.306, 4.681, 8.162], [-12.613, -1.56, 8.162], [-6.306, 3.121, 7.0], [-12.613, 3.121, 7.0], [-6.306, 0.0, 7.0], [-12.613, 0.0, 7.0]]}, "structure_after_dft": {"cell_A": [[0.0, 6.242, 0.0], [-12.613, -3.121, 0.0], [0.0, 0.0, 31.422]], "symbols": ["Zr", "Zr", "N", "N", "Cl", "Cl", "Zr", "Zr", "N", "N", "Cl", "Cl", "Zr", "Zr", "N", "N", "Cl", "Cl", "Zr", "Zr", "N", "N", "Cl", "Cl", "Zr", "Zr", "N", "N", "Cl", "Cl", "Zr", "Zr", "N", "N", "Cl", "Cl", "Zr", "Zr", "N", "N", "Cl", "Cl", "O", "O", "O", "O", "O", "O", "O", "O", "O", "O", "O", "O", "Ir", "Ir", "Ir", "Ir", "Ir", "Ir", "Ir", "Ir", "O", "O", "O", "O", "O", "O", "O", "O", "O", "O", "O", "O", "O", "O", "O", "O", "Ir", "Ir", "Ir", "Ir", "Ir", "Ir", "Ir", "Ir", "O", "O", "O", "O", "O", "O", "O", "O", "O", "O", "O", "O", "O", "O", "O", "O", "Ir", "Ir", "Ir", "Ir", "Ir", "Ir", "Ir", "Ir", "O", "O", "O", "O"], "positions_A": [[-11.231, 5.7, 22.518], [-9.431, 6.755, 19.897], [-11.219, 5.697, 20.348], [-9.431, 6.752, 22.064], [-11.233, 7.781, 24.322], [-11.211, 7.785, 18.106], [-7.632, 5.699, 22.517], [-5.832, 6.73, 19.895], [-7.643, 5.696, 20.347], [-5.832, 6.731, 22.064], [-7.629, 7.781, 24.322], [-7.653, 7.785, 18.11], [-9.431, 8.826, 22.518], [-7.62, 9.858, 19.895], [-9.432, 8.84, 20.35], [-7.622, 9.859, 22.063], [-9.431, 10.903, 24.318], [-9.432, 10.899, 18.018], [-4.025, 5.703, 22.521], [-2.218, 6.748, 19.902], [-4.016, 5.711, 20.355], [-2.218, 6.746, 22.069], [-4.028, 7.78, 24.322], [-4.013, 7.78, 18.05], [-5.827, 8.817, 22.52], [-4.031, 9.869, 19.902], [-5.821, 8.806, 20.351], [-4.032, 9.868, 22.069], [-5.831, 10.901, 24.326], [-5.806, 10.907, 18.164], [-0.422, 5.696, 22.52], [1.37, 6.737, 19.896], [-0.428, 5.685, 20.351], [1.372, 6.739, 22.064], [-0.419, 7.78, 24.326], [-0.442, 7.786, 18.166], [-2.225, 8.824, 22.521], [-0.419, 9.85, 19.895], [-2.235, 8.831, 20.355], [-0.418, 9.852, 22.064], [-2.222, 10.901, 24.322], [-2.237, 10.901, 18.053], [0.003, -0.008, 15.776], [-6.306, 0.005, 15.776], [0.0, 3.127, 15.776], [-6.308, 3.114, 15.776], [-1.941, 4.681, 14.625], [-8.248, -1.561, 14.631], [-1.942, 1.56, 14.642], [-8.248, 1.56, 14.634], [-10.671, 1.56, 14.634], [-4.364, 4.681, 14.643], [-10.671, -1.56, 14.632], [-4.366, 1.561, 14.626], [-3.153, -0.0, 14.556], [-9.46, -0.002, 14.555], [-3.153, 3.12, 14.556], [-9.459, 3.122, 14.556], [0.0, 4.681, 14.603], [-6.307, -1.561, 14.607], [0.0, 1.56, 14.607], [-6.306, 1.56, 14.603], [0.0, 0.0, 13.362], [-6.306, 0.0, 13.362], [0.0, 3.121, 13.362], [-6.306, 3.121, 13.362], [-9.46, 3.121, 12.641], [-3.153, 0.0, 12.641], [-9.46, 0.0, 12.641], [-3.153, 3.121, 12.641], [-11.407, 1.56, 11.403], [-5.1, 4.681, 11.403], [-11.407, -1.56, 11.403], [-5.1, 1.56, 11.403], [-7.512, 1.56, 11.403], [-1.206, 4.681, 11.403], [-7.512, -1.56, 11.403], [-1.206, 1.56, 11.403], [0.0, 0.0, 11.404], [-6.306, 0.0, 11.404], [0.0, 3.121, 11.404], [-6.306, 3.121, 11.404], [-9.46, 1.56, 11.404], [-3.153, 4.681, 11.404], [-9.46, -1.56, 11.404], [-3.153, 1.56, 11.404], [-9.46, 3.121, 10.156], [-3.153, 0.0, 10.156], [-9.46, 0.0, 10.156], [-3.153, 3.121, 10.156], [-6.306, 3.121, 9.459], [-12.613, 3.121, 9.459], [-6.306, 0.0, 9.459], [-12.613, 0.0, 9.459], [-8.254, 1.56, 8.16], [-1.947, 4.681, 8.16], [-8.254, -1.56, 8.16], [-1.947, 1.56, 8.16], [-4.359, 1.56, 8.16], [-10.666, 1.56, 8.16], [-4.359, 4.681, 8.16], [-10.666, -1.56, 8.16], [-9.46, 3.121, 8.229], [-3.153, 0.0, 8.229], [-9.46, 0.0, 8.229], [-3.153, 3.121, 8.229], [-6.306, 1.56, 8.229], [-12.613, 1.56, 8.229], [-6.306, 4.681, 8.229], [-12.613, -1.56, 8.229], [-6.306, 3.121, 7.051], [-12.613, 3.121, 7.051], [-6.306, 0.0, 7.051], [-12.613, 0.0, 7.051]]}}, {"contact_thickness": "12 planes", "contact_strains": [-0.0028, -0.0123], "area_A2": 78.73, "weight": 0.5, "values": {"electron_barrier_eV": 1.245, "hole_barrier_eV": 1.636, "work_function_of_slab_underside_eV": 5.987, "vacuum_level_change_on_adding_sheet_eV": -0.227, "rigid_work_of_separation_J_per_m2": 0.351, "spacing_between_outer_planes_A": 2.306}, "largest_force_eV_per_A": 0.011, "structure_from_learned_potential": {"cell_A": [[0.0, 6.242, 0.0], [-12.613, -3.121, 0.0], [0.0, 0.0, 34.612]], "symbols": ["Zr", "Zr", "N", "N", "Cl", "Cl", "Zr", "Zr", "N", "N", "Cl", "Cl", "Zr", "Zr", "N", "N", "Cl", "Cl", "Zr", "Zr", "N", "N", "Cl", "Cl", "Zr", "Zr", "N", "N", "Cl", "Cl", "Zr", "Zr", "N", "N", "Cl", "Cl", "Zr", "Zr", "N", "N", "Cl", "Cl", "O", "O", "O", "O", "O", "O", "O", "O", "O", "O", "O", "O", "Ir", "Ir", "Ir", "Ir", "Ir", "Ir", "Ir", "Ir", "O", "O", "O", "O", "O", "O", "O", "O", "O", "O", "O", "O", "O", "O", "O", "O", "Ir", "Ir", "Ir", "Ir", "Ir", "Ir", "Ir", "Ir", "O", "O", "O", "O", "O", "O", "O", "O", "O", "O", "O", "O", "O", "O", "O", "O", "Ir", "Ir", "Ir", "Ir", "Ir", "Ir", "Ir", "Ir", "O", "O", "O", "O", "O", "O", "O", "O", "Ir", "Ir", "Ir", "Ir", "Ir", "Ir", "Ir", "Ir", "O", "O", "O", "O", "O", "O", "O", "O", "O", "O", "O", "O"], "positions_A": [[-20.279, 2.571, 25.804], [-18.48, 3.602, 23.183], [-20.286, 2.568, 23.631], [-18.478, 3.603, 25.351], [-20.278, 4.651, 27.609], [-20.3, 4.656, 21.378], [-16.672, 2.573, 25.808], [-14.868, 3.616, 23.19], [-16.666, 2.577, 23.637], [-14.866, 3.614, 25.354], [-16.677, 4.65, 27.609], [-16.664, 4.653, 21.359], [-18.475, 5.688, 25.807], [-16.678, 6.737, 23.19], [-18.472, 5.68, 23.633], [-16.678, 6.735, 25.354], [-18.479, 7.772, 27.611], [-18.463, 7.775, 21.438], [-13.068, 2.567, 25.807], [-11.275, 3.607, 23.182], [-13.071, 2.558, 23.634], [-11.272, 3.608, 25.35], [-13.07, 4.65, 27.612], [-13.082, 4.654, 21.438], [-14.871, 5.694, 25.808], [-13.066, 6.722, 23.184], [-14.878, 5.698, 23.637], [-13.066, 6.724, 25.351], [-14.872, 7.771, 27.609], [-14.881, 7.774, 21.36], [-9.465, 2.574, 25.805], [-7.658, 3.607, 23.182], [-9.465, 2.581, 23.632], [-7.659, 3.609, 25.35], [-9.468, 4.651, 27.607], [-9.466, 4.65, 21.336], [-11.264, 5.691, 25.805], [-9.467, 6.742, 23.181], [-11.258, 5.688, 23.631], [-9.465, 6.738, 25.351], [-11.27, 7.772, 27.61], [-11.245, 7.776, 21.378], [-0.012, -0.005, 18.918], [-6.312, 0.004, 18.918], [-0.019, 3.125, 18.918], [-6.319, 3.116, 18.918], [-1.954, 4.682, 17.789], [-8.26, -1.56, 17.795], [-1.956, 1.56, 17.8], [-8.262, 1.56, 17.807], [-10.668, 1.56, 17.815], [-4.361, 4.68, 17.808], [-10.67, -1.561, 17.804], [-4.363, 1.56, 17.796], [-3.159, 0.001, 17.684], [-9.465, 0.002, 17.688], [-3.158, 3.122, 17.684], [-9.466, 3.121, 17.691], [-0.005, 4.681, 17.758], [-6.31, -1.561, 17.762], [-0.006, 1.56, 17.762], [-6.311, 1.56, 17.758], [0.0, 0.0, 16.496], [-6.306, 0.0, 16.496], [0.0, 3.121, 16.496], [-6.306, 3.121, 16.496], [-9.46, 3.121, 15.761], [-3.153, 0.0, 15.761], [-9.46, 0.0, 15.761], [-3.153, 3.121, 15.761], [-11.407, 1.56, 14.546], [-5.1, 4.681, 14.546], [-11.407, -1.56, 14.546], [-5.1, 1.56, 14.546], [-7.512, 1.56, 14.546], [-1.206, 4.681, 14.546], [-7.512, -1.56, 14.546], [-1.206, 1.56, 14.546], [0.0, 0.0, 14.546], [-6.306, 0.0, 14.546], [0.0, 3.121, 14.546], [-6.306, 3.121, 14.546], [-9.46, 1.56, 14.546], [-3.153, 4.681, 14.546], [-9.46, -1.56, 14.546], [-3.153, 1.56, 14.546], [-9.46, 3.121, 13.297], [-3.153, 0.0, 13.297], [-9.46, 0.0, 13.297], [-3.153, 3.121, 13.297], [-6.306, 3.121, 12.59], [-12.613, 3.121, 12.59], [-6.306, 0.0, 12.59], [-12.613, 0.0, 12.59], [-8.254, 1.56, 11.336], [-1.947, 4.681, 11.336], [-8.254, -1.56, 11.336], [-1.947, 1.56, 11.336], [-4.359, 1.56, 11.336], [-10.666, 1.56, 11.336], [-4.359, 4.681, 11.336], [-10.666, -1.56, 11.336], [-9.46, 3.121, 11.341], [-3.153, 0.0, 11.341], [-9.46, 0.0, 11.341], [-3.153, 3.121, 11.341], [-6.306, 1.56, 11.341], [-12.613, 1.56, 11.341], [-6.306, 4.681, 11.341], [-12.613, -1.56, 11.341], [-6.306, 3.121, 10.111], [-12.613, 3.121, 10.111], [-6.306, 0.0, 10.111], [-12.613, 0.0, 10.111], [-3.153, 3.121, 9.409], [-9.46, 3.121, 9.409], [-3.153, 0.0, 9.409], [-9.46, 0.0, 9.409], [-6.306, 3.121, 8.163], [-12.613, 3.121, 8.163], [-6.306, 0.0, 8.163], [-12.613, 0.0, 8.163], [-3.153, 1.56, 8.163], [-9.46, 1.56, 8.163], [-3.153, 4.681, 8.163], [-9.46, -1.56, 8.163], [-5.1, 1.56, 8.07], [-11.407, 1.56, 8.07], [-5.1, 4.681, 8.07], [-11.407, -1.56, 8.07], [-1.206, 1.56, 8.07], [-7.512, 1.56, 8.07], [-1.206, 4.681, 8.07], [-7.512, -1.56, 8.07], [-3.153, 3.121, 7.0], [-9.46, 3.121, 7.0], [-3.153, 0.0, 7.0], [-9.46, 0.0, 7.0]]}, "structure_after_dft": {"cell_A": [[0.0, 6.242, 0.0], [-12.613, -3.121, 0.0], [0.0, 0.0, 34.612]], "symbols": ["Zr", "Zr", "N", "N", "Cl", "Cl", "Zr", "Zr", "N", "N", "Cl", "Cl", "Zr", "Zr", "N", "N", "Cl", "Cl", "Zr", "Zr", "N", "N", "Cl", "Cl", "Zr", "Zr", "N", "N", "Cl", "Cl", "Zr", "Zr", "N", "N", "Cl", "Cl", "Zr", "Zr", "N", "N", "Cl", "Cl", "O", "O", "O", "O", "O", "O", "O", "O", "O", "O", "O", "O", "Ir", "Ir", "Ir", "Ir", "Ir", "Ir", "Ir", "Ir", "O", "O", "O", "O", "O", "O", "O", "O", "O", "O", "O", "O", "O", "O", "O", "O", "Ir", "Ir", "Ir", "Ir", "Ir", "Ir", "Ir", "Ir", "O", "O", "O", "O", "O", "O", "O", "O", "O", "O", "O", "O", "O", "O", "O", "O", "Ir", "Ir", "Ir", "Ir", "Ir", "Ir", "Ir", "Ir", "O", "O", "O", "O", "O", "O", "O", "O", "Ir", "Ir", "Ir", "Ir", "Ir", "Ir", "Ir", "Ir", "O", "O", "O", "O", "O", "O", "O", "O", "O", "O", "O", "O"], "positions_A": [[-20.277, 2.582, 25.686], [-18.477, 3.612, 23.064], [-20.289, 2.579, 23.516], [-18.478, 3.613, 25.232], [-20.274, 4.663, 27.491], [-20.299, 4.667, 21.277], [-16.671, 2.585, 25.69], [-14.864, 3.631, 23.071], [-16.66, 2.593, 23.524], [-14.863, 3.629, 25.238], [-16.674, 4.663, 27.491], [-16.658, 4.662, 21.22], [-18.473, 5.699, 25.688], [-16.677, 6.751, 23.071], [-18.467, 5.688, 23.52], [-16.678, 6.75, 25.238], [-18.476, 7.784, 27.494], [-18.452, 7.789, 21.337], [-13.068, 2.578, 25.688], [-11.276, 3.619, 23.064], [-13.074, 2.567, 23.52], [-11.274, 3.621, 25.232], [-13.065, 4.662, 27.494], [-13.089, 4.668, 21.336], [-14.87, 5.706, 25.69], [-13.064, 6.732, 23.064], [-14.88, 5.714, 23.524], [-13.063, 6.734, 25.232], [-14.867, 7.784, 27.491], [-14.883, 7.783, 21.219], [-9.464, 2.588, 25.686], [-7.652, 3.619, 23.064], [-9.464, 2.602, 23.519], [-7.654, 3.621, 25.232], [-9.464, 4.664, 27.486], [-9.464, 4.66, 21.184], [-11.263, 5.702, 25.686], [-9.464, 6.759, 23.066], [-11.252, 5.699, 23.516], [-9.464, 6.755, 25.233], [-11.266, 7.784, 27.491], [-11.242, 7.788, 21.278], [0.002, -0.008, 18.958], [-6.306, 0.006, 18.958], [0.001, 3.127, 18.958], [-6.308, 3.113, 18.958], [-1.939, 4.682, 17.798], [-8.247, -1.56, 17.804], [-1.941, 1.56, 17.815], [-8.247, 1.56, 17.808], [-10.672, 1.56, 17.807], [-4.365, 4.68, 17.814], [-10.672, -1.561, 17.803], [-4.366, 1.56, 17.798], [-3.153, -0.0, 17.731], [-9.459, -0.002, 17.731], [-3.152, 3.12, 17.731], [-9.459, 3.122, 17.732], [0.001, 4.681, 17.782], [-6.306, -1.561, 17.786], [0.001, 1.56, 17.786], [-6.306, 1.56, 17.782], [0.0, 0.0, 16.543], [-6.306, 0.0, 16.543], [0.0, 3.121, 16.543], [-6.306, 3.121, 16.543], [-9.46, 3.121, 15.815], [-3.153, 0.0, 15.815], [-9.46, 0.0, 15.815], [-3.153, 3.121, 15.815], [-11.407, 1.56, 14.597], [-5.1, 4.681, 14.597], [-11.407, -1.56, 14.597], [-5.1, 1.56, 14.597], [-7.512, 1.56, 14.597], [-1.206, 4.681, 14.597], [-7.512, -1.56, 14.597], [-1.206, 1.56, 14.597], [0.0, 0.0, 14.594], [-6.306, 0.0, 14.594], [0.0, 3.121, 14.594], [-6.306, 3.121, 14.594], [-9.46, 1.56, 14.594], [-3.153, 4.681, 14.594], [-9.46, -1.56, 14.594], [-3.153, 1.56, 14.594], [-9.46, 3.121, 13.357], [-3.153, 0.0, 13.357], [-9.46, 0.0, 13.357], [-3.153, 3.121, 13.357], [-6.306, 3.121, 12.635], [-12.613, 3.121, 12.635], [-6.306, 0.0, 12.635], [-12.613, 0.0, 12.635], [-8.254, 1.56, 11.393], [-1.947, 4.681, 11.393], [-8.254, -1.56, 11.393], [-1.947, 1.56, 11.393], [-4.359, 1.56, 11.393], [-10.666, 1.56, 11.393], [-4.359, 4.681, 11.393], [-10.666, -1.56, 11.393], [-9.46, 3.121, 11.396], [-3.153, 0.0, 11.396], [-9.46, 0.0, 11.396], [-3.153, 3.121, 11.396], [-6.306, 1.56, 11.396], [-12.613, 1.56, 11.396], [-6.306, 4.681, 11.396], [-12.613, -1.56, 11.396], [-6.306, 3.121, 10.162], [-12.613, 3.121, 10.162], [-6.306, 0.0, 10.162], [-12.613, 0.0, 10.162], [-3.153, 3.121, 9.46], [-9.46, 3.121, 9.46], [-3.153, 0.0, 9.46], [-9.46, 0.0, 9.46], [-6.306, 3.121, 8.233], [-12.613, 3.121, 8.233], [-6.306, 0.0, 8.233], [-12.613, 0.0, 8.233], [-3.153, 1.56, 8.233], [-9.46, 1.56, 8.233], [-3.153, 4.681, 8.233], [-9.46, -1.56, 8.233], [-5.1, 1.56, 8.168], [-11.407, 1.56, 8.168], [-5.1, 4.681, 8.168], [-11.407, -1.56, 8.168], [-1.206, 1.56, 8.168], [-7.512, 1.56, 8.168], [-1.206, 4.681, 8.168], [-7.512, -1.56, 8.168], [-3.153, 3.121, 7.052], [-9.46, 3.121, 7.052], [-3.153, 0.0, 7.052], [-9.46, 0.0, 7.052]]}}], "run_times": ["starting structure from the learned potential PET-MAD, 2 runs (114 to 138 atoms): 85 to 88 s each on 16 vCPUs (Intel Xeon).", "r²SCAN+rVV10 relaxation in our DFT code, 2 runs (114 to 138 atoms): 286 to 634 s each on 60 vCPUs (AMD EPYC, Intel Xeon).", "r²SCAN+rVV10 single point in our DFT code, 2 runs (114 to 138 atoms): 101 to 211 s each on 60 vCPUs (AMD EPYC).", "r²SCAN+rVV10 single points on the whole and its two parts in our DFT code, 2 runs (114 to 138 atoms): 132 to 238 s each on 60 vCPUs (AMD EPYC, Intel Xeon)."]}